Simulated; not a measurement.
{"formula": "Sr3Pd2Au2Si4", "space_group": "Immm", "property": "Bader charges", "method": {"name": "r²SCAN, with Bader's analysis of the density", "program": "our DFT code", "known_error": "In our tests on over 100 crystals, our DFT code's and VASP's mean charges of an element differed by 0.01 e in the median, and by about 0.3 e at most, in perchlorates, where our DFT code's match a calculation with all the electrons."}, "notes": ["Sites are numbered by element in the order of the structure's list, and are given only where an element's atoms differ by 0.05 e or more.", "A Bader charge is not an oxidation state: in a salt it's usually smaller, and in an alloy it also counts how the atoms share the space.", "Our own script averages the atoms' charges, and gives any maximum of the density on a bond between two like atoms of a non-metal or metalloid to those atoms.", "Electrons between the atoms, as in an electride, count as an atom's unless the density has a maximum there.", "The values leave out spin–orbit coupling."], "structure": {"cell": {"a": 4.364, "b": 4.461, "c": 24.333}, "sites": [["Sr", "2a", 0, 0, 0], ["Sr", "4j", 0.5, 0, 0.1479], ["Pd", "4i", 0, 0, 0.2487], ["Au", "4j", 0.5, 0, 0.3999], ["Si", "4i", 0, 0, 0.4515], ["Si", "4j", 0.5, 0, 0.2962]], "relaxed_in": "r²SCAN", "starting_structure": "a calculated one from the Open Quantum Materials Database"}, "values": {"mean_charges_e": {"Sr": 1.42, "Pd": -0.81, "Au": -1.25, "Si": -0.03}, "charges_of_unlike_sites_e": {"Si1": -0.37, "Si2": 0.3}, "mean_basin_volumes_Å3": {"Sr": 18.3, "Pd": 21.1, "Au": 30.0, "Si": 19.9}}, "ground_state": {"method": "r²SCAN", "program": "our DFT code", "energy_above_hull_meV_per_atom": 0, "magnetic_order": "none"}, "run_times": {"this_property": ["Our DFT code, r²SCAN single point with Bader charges (11 atoms, 400 k-points): 36 s on 4 vCPUs (AMD EPYC)."]}}